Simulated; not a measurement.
{"formula": "Ba2TiRuO6", "space_group": "Fm-3m", "property": "band gap", "method": {"name": "HSE06, without phonons or spin–orbit coupling", "program": "dft", "known_error": "In our one test on a magnet of a 4d or 5d metal HSE06's gap was about 2 eV wider than the measured one, and in 44 magnetic insulators of 3d metals it missed by 0.7 eV on average."}, "notes": ["The least direct gap is taken within one spin.", "HSE06's band edges were sought on its k-mesh, at points where the ground state's bands lie at or near their edges, and where its own levels pointed to a narrower gap. So a place that symmetry doesn't fix is usually taken from those bands, and is only rough.", "Coordinates of k are in the reciprocal axes of the conventional cell.", "The remaining notes are on the crystal's structure and ground state.", "Without a U, r²SCAN can turn an insulating oxide or halide with moments into a metal.", "r²SCAN can give a metal moments that are too large, or that the real one lacks, and can choose the wrong order."], "caution": "Some of these results are doubtful; see the notes after them.", "structure": {"cell": {"a": 7.994}, "sites": [["Ba", "8c", 0.25, 0.25, 0.25], ["Ti", "4a", 0, 0, 0], ["Ru", "4b", 0.5, 0.5, 0.5], ["O", "24e", 0.2486, 0, 0]], "relaxed_in": "r²SCAN", "starting_structure": "a calculated one from the Alexandria database"}, "values": {"band_gap_eV": 0.45, "gap_type": "indirect", "valence_top_at": "near k = (0.67, 0.51, 0.17)", "conduction_bottom_at": "Γ", "least_direct_gap_eV": 1.44, "least_direct_gap_at": "near k = (0.4, 0.4, 0)"}, "ground_state": {"method": "r²SCAN", "program": "dft", "energy_above_hull_meV_per_atom": 8, "band_gap_eV": 0.0, "magnetic_order": "ferromagnetic"}, "notes_on_the_results": {"notes": ["Both edges belong to the minority spin.", "HSE06's state is the lower of two that were found with the d or f orbitals filled differently, by 17 meV per atom.", "HSE06 can hold up moments and open a false gap in a compound of a 4d or 5d metal that is really a metal, as many ruthenates and molybdates are.", "The remaining notes are on the crystal's structure and ground state.", "The Ru ions lie on a symmetry axis and, by a rough count from the net moment, may have their d level partly filled. Uniform strains that split it led to no clearly lower state, but no run started from a Jahn–Teller distortion that alternates from ion to ion. So r²SCAN could have missed a gap that needs such a distortion, or an order of the orbitals or charges.", "The ground state leaves out spin–orbit coupling, which is strong on Ru, and can change or remove the moments, and with them the order and any gap."]}, "run_times": {"this_property": ["HSE06 single point with band energies, 2 runs (10 atoms, 5×5×5 k-mesh, bands at 7 k-points, spin-polarised): 23 to 40 s each on 16 vCPUs (AMD EPYC).", "PBEsol+U single point, 3 runs (10 atoms, 3×3×3 k-mesh, spin-polarised): 6 to 7 s each on 4 vCPUs (AMD EPYC), summing to 20 s.", "PBEsol+U search for the lowest filling of the orbitals (10 atoms, 3×3×3 k-mesh, spin-polarised, light settings): 82 s on 4 vCPUs (AMD EPYC).", "PBEsol+U single point (10 atoms, 3×3×3 k-mesh, spin-polarised): 4 s on 4 vCPUs (AMD EPYC).", "Together these used 24 vCPU-minutes."]}}